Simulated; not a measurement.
{"material": "Ga(010) on TiSi(210) (FeB structure)", "family": "metal films on silicides and a germanide", "design": {"metal": "Ga(010)", "substrate": "TiSi(210)"}, "interface": "Ga(010) on TiSi(210) (FeB structure)", "metal_structure": "α-gallium", "model": "A clean film on a clean face, at 0 K. It is strained to a common cell with at least six of its atoms to a layer, and never to a smaller one or a multiple of that, even where the two lattices match, so it usually meets the face at many different sites. The work of adhesion is the work to part them, or twice the metal's surface energy if that is less. The contact angle follows from it by the Young–Dupré equation.", "method": "r²SCAN+rVV10 with PAW at 450 eV, in the DFT code. The learned potential PET-MAD searched for the face's reconstruction and the film's placing, and DFT relaxed the lowest that it found, with the ceramic's lower half held and the film's outer layers rigid. There is no dipole correction. Each material's crystal and surface energy, and an insulator's band edges, were calculated once beforehand, and aren't among this design's timed runs.", "check_against_measurements": {"summary": "No measurement of wetting was found for these crystals, so the values are unchecked. On insulating oxides and halides, the same method's changes were 0.73 J/m² off, against 0.84 for predicting none.", "properties": {}}, "caution": "Some of these results are doubtful; see the notes after them.", "work_of_adhesion_J_per_m2": 2.09, "work_to_part_J_per_m2": 2.09, "work_to_part_before_sides_relax_J_per_m2": 2.32, "work_to_part_by_PET_MAD_J_per_m2": 1.84, "given_back_as_sides_relax_J_per_m2": {"film": 0.18, "ceramic": 0.05}, "contact_angle_degrees": 55, "metal_surface_energy_J_per_m2": 1.32, "ceramic_surface_energy_mean_of_both_faces_J_per_m2": 1.82, "first_layer_above_highest_ceramic_atom_angstrom": 1.87, "first_layer_to_nearest_ceramic_atom": {"Ga–Si": {"least_angstrom": 2.54, "mean_angstrom": 2.66, "film_atoms": 10, "film_atoms_near_the_least": 10, "near_means_within_angstrom": 0.35}, "Ga–Ti": {"least_angstrom": 2.66, "mean_angstrom": 2.78, "film_atoms": 10, "film_atoms_near_the_least": 9, "near_means_within_angstrom": 0.35}}, "in_the_top_angstrom_of_a_cell_of_the_bare_face": "4 Si and 4 Ti", "area_angstrom2": 97.0, "film_principal_strains": [-0.0061, -0.0257], "angle_as_laid_between_film_shortest_in_plane_bond_and_face_shortest_repeat_degrees": 29.4, "k_mesh": [3, 3, 1], "crystals": ["TiSi is indexed in Pnma, with a = 6.490 Å, b = 3.627 Å, c = 4.982 Å, as DFT relaxed it. It started from the Materials Project's entry mp-7092, which PET-MAD relaxed first.", "Ga is indexed in Cmce, with a = 4.461 Å, b = 7.564 Å, c = 4.491 Å, as DFT relaxed it."], "structure_relaxed_by_PET_MAD": {"cell_angstrom": [[-9.734, 0.0, 0.0], [0.0, -9.964, 0.0], [0.0, 0.0, 30.449]], "elements": ["Si", "Si", "Si", "Si", "Ti", "Ti", "Ti", "Ti", "Ti", "Ti", "Ti", "Ti", "Si", "Si", "Si", "Si", "Si", "Si", "Si", "Si", "Ti", "Ti", "Ti", "Ti", "Ti", "Ti", "Ti", "Ti", "Si", "Si", "Si", "Si", "Si", "Si", "Si", "Si", "Ti", "Ti", "Ti", "Ti", "Ti", "Ti", "Ti", "Ti", "Si", "Si", "Si", "Si", "Si", "Si", "Si", "Si", "Ti", "Ti", "Ti", "Ti", "Ti", "Ti", "Ti", "Ti", "Si", "Si", "Si", "Si", "Ga", "Ga", "Ga", "Ga", "Ga", "Ga", "Ga", "Ga", "Ga", "Ga", "Ga", "Ga", "Ga", "Ga", "Ga", "Ga", "Ga", "Ga", "Ga", "Ga", "Ga", "Ga", "Ga", "Ga", "Ga", "Ga", "Ga", "Ga", "Ga", "Ga", "Ga", "Ga", "Ga", "Ga", "Ga", "Ga", "Ga", "Ga", "Ga", "Ga", "Ga", "Ga", "Ga", "Ga", "Ga", "Ga", "Ga", "Ga", "Ga", "Ga", "Ga", "Ga", "Ga", "Ga", "Ga", "Ga", "Ga", "Ga", "Ga", "Ga"], "positions_angstrom": [[-8.055, -4.233, 5.5], [-8.055, -9.215, 5.5], [-3.188, -3.242, 5.5], [-3.188, -8.224, 5.5], [-5.55, -4.381, 5.908], [-5.55, -9.362, 5.908], [-0.683, -3.094, 5.908], [-0.683, -8.076, 5.908], [-7.527, -1.845, 6.324], [-7.527, -6.827, 6.324], [-2.659, -0.648, 6.324], [-2.659, -5.629, 6.324], [-0.09, -0.666, 6.177], [-0.09, -5.647, 6.177], [-4.957, -1.827, 6.176], [-4.957, -6.809, 6.176], [-1.02, -4.307, 8.049], [-1.02, -9.289, 8.049], [-5.888, -3.167, 8.049], [-5.888, -8.148, 8.049], [-3.328, -3.128, 8.169], [-3.328, -8.11, 8.169], [-8.194, -4.345, 8.169], [-8.194, -9.326, 8.169], [-0.454, -1.851, 8.676], [-0.454, -6.833, 8.676], [-5.322, -0.64, 8.676], [-5.322, -5.622, 8.676], [-2.758, -0.722, 8.822], [-2.758, -5.704, 8.822], [-7.625, -1.769, 8.822], [-7.625, -6.751, 8.822], [-8.541, -3.238, 10.476], [-8.546, -8.216, 10.45], [-3.676, -4.238, 10.461], [-3.676, -9.212, 10.448], [-5.99, -3.125, 10.618], [-5.992, -8.104, 10.644], [-1.12, -4.36, 10.62], [-1.123, -9.324, 10.639], [-3.088, -1.847, 11.135], [-3.078, -6.816, 11.135], [-7.953, -0.656, 11.123], [-7.946, -5.63, 11.146], [-5.397, -0.693, 11.22], [-5.396, -5.665, 11.232], [-0.528, -1.798, 11.219], [-0.523, -6.771, 11.258], [-1.467, -3.189, 12.968], [-1.408, -8.156, 13.028], [-6.315, -4.29, 13.021], [-6.296, -9.312, 13.021], [-8.626, -3.155, 13.057], [-8.599, -8.121, 12.982], [-3.783, -4.347, 13.012], [-3.702, -9.321, 12.986], [-5.723, -1.868, 13.42], [-5.705, -6.868, 13.422], [-0.883, -0.648, 13.413], [-0.863, -5.586, 13.511], [-3.21, -1.777, 13.76], [-3.18, -6.761, 13.762], [-8.093, -0.741, 13.751], [-8.047, -5.73, 13.784], [-14.571, -8.591, 15.332], [-9.611, -9.138, 15.412], [-8.45, -14.274, 15.856], [-14.294, -12.273, 15.896], [-11.854, -15.957, 15.951], [-7.425, -7.781, 15.447], [-12.224, -9.766, 15.539], [-10.948, -13.403, 15.51], [-16.916, -11.962, 15.802], [-14.661, -15.737, 15.762], [-15.138, -10.162, 17.306], [-9.419, -12.083, 17.36], [-7.146, -16.214, 17.344], [-13.069, -14.132, 17.331], [-10.949, -8.136, 17.358], [-7.992, -9.832, 17.322], [-12.047, -11.61, 17.254], [-9.72, -15.845, 17.447], [-15.81, -13.888, 17.379], [-13.488, -7.61, 17.414], [-8.26, -9.12, 19.742], [-12.153, -11.113, 19.742], [-10.206, -15.099, 19.742], [-16.047, -13.106, 19.742], [-14.1, -7.128, 19.742], [-16.689, -6.809, 19.742], [-10.849, -8.802, 19.742], [-8.902, -12.787, 19.742], [-14.742, -10.795, 19.742], [-12.796, -14.78, 19.742], [-7.286, -11.113, 21.167], [-11.18, -13.106, 21.167], [-9.233, -7.128, 21.167], [-15.074, -15.099, 21.167], [-13.127, -9.12, 21.167], [-15.716, -8.802, 21.167], [-9.875, -10.795, 21.167], [-7.928, -14.78, 21.167], [-13.769, -12.787, 21.167], [-11.822, -6.809, 21.167], [-16.047, -8.124, 23.524], [-10.206, -10.117, 23.524], [-8.26, -14.102, 23.524], [-14.1, -12.11, 23.524], [-12.153, -16.095, 23.524], [-8.902, -7.806, 23.524], [-12.796, -9.798, 23.524], [-10.849, -13.784, 23.524], [-16.689, -11.791, 23.524], [-14.742, -15.776, 23.524], [-15.074, -10.117, 24.949], [-9.233, -12.11, 24.949], [-7.286, -16.095, 24.949], [-13.127, -14.102, 24.949], [-11.18, -8.124, 24.949], [-7.928, -9.798, 24.949], [-11.822, -11.791, 24.949], [-9.875, -15.776, 24.949], [-15.716, -13.784, 24.949], [-13.769, -7.806, 24.949]]}, "structure_relaxed_by_DFT": {"cell_angstrom": [[-9.734, 0.0, 0.0], [0.0, -9.964, 0.0], [0.0, 0.0, 30.449]], "elements": ["Si", "Si", "Si", "Si", "Ti", "Ti", "Ti", "Ti", "Ti", "Ti", "Ti", "Ti", "Si", "Si", "Si", "Si", "Si", "Si", "Si", "Si", "Ti", "Ti", "Ti", "Ti", "Ti", "Ti", "Ti", "Ti", "Si", "Si", "Si", "Si", "Si", "Si", "Si", "Si", "Ti", "Ti", "Ti", "Ti", "Ti", "Ti", "Ti", "Ti", "Si", "Si", "Si", "Si", "Si", "Si", "Si", "Si", "Ti", "Ti", "Ti", "Ti", "Ti", "Ti", "Ti", "Ti", "Si", "Si", "Si", "Si", "Ga", "Ga", "Ga", "Ga", "Ga", "Ga", "Ga", "Ga", "Ga", "Ga", "Ga", "Ga", "Ga", "Ga", "Ga", "Ga", "Ga", "Ga", "Ga", "Ga", "Ga", "Ga", "Ga", "Ga", "Ga", "Ga", "Ga", "Ga", "Ga", "Ga", "Ga", "Ga", "Ga", "Ga", "Ga", "Ga", "Ga", "Ga", "Ga", "Ga", "Ga", "Ga", "Ga", "Ga", "Ga", "Ga", "Ga", "Ga", "Ga", "Ga", "Ga", "Ga", "Ga", "Ga", "Ga", "Ga", "Ga", "Ga", "Ga", "Ga"], "positions_angstrom": [[-8.055, -4.233, 5.5], [-8.055, -9.215, 5.5], [-3.188, -3.242, 5.5], [-3.188, -8.224, 5.5], [-5.55, -4.381, 5.908], [-5.55, -9.362, 5.908], [-0.683, -3.094, 5.908], [-0.683, -8.076, 5.908], [-7.527, -1.845, 6.324], [-7.527, -6.827, 6.324], [-2.659, -0.648, 6.324], [-2.659, -5.629, 6.324], [-0.09, -0.666, 6.177], [-0.09, -5.647, 6.177], [-4.957, -1.827, 6.176], [-4.957, -6.809, 6.176], [-1.02, -4.307, 8.049], [-1.02, -9.289, 8.049], [-5.888, -3.167, 8.049], [-5.888, -8.148, 8.049], [-3.328, -3.128, 8.169], [-3.328, -8.11, 8.169], [-8.194, -4.345, 8.169], [-8.194, -9.326, 8.169], [-0.454, -1.851, 8.676], [-0.454, -6.833, 8.676], [-5.322, -0.64, 8.676], [-5.322, -5.622, 8.676], [-2.758, -0.722, 8.822], [-2.758, -5.704, 8.822], [-7.625, -1.769, 8.822], [-7.625, -6.751, 8.822], [-8.57, -3.228, 10.462], [-8.57, -8.206, 10.449], [-3.705, -4.245, 10.449], [-3.699, -9.221, 10.443], [-6.016, -3.126, 10.621], [-6.013, -8.106, 10.649], [-1.15, -4.351, 10.645], [-1.143, -9.324, 10.633], [-3.125, -1.857, 11.109], [-3.114, -6.817, 11.123], [-7.99, -0.653, 11.099], [-7.986, -5.617, 11.122], [-5.428, -0.692, 11.214], [-5.431, -5.661, 11.229], [-0.564, -1.808, 11.222], [-0.556, -6.772, 11.247], [-1.51, -3.189, 13.013], [-1.45, -8.16, 12.997], [-6.35, -4.296, 13.014], [-6.346, -9.317, 12.994], [-8.668, -3.152, 13.028], [-8.64, -8.12, 12.979], [-3.822, -4.354, 12.984], [-3.755, -9.319, 12.966], [-5.759, -1.866, 13.403], [-5.739, -6.874, 13.396], [-0.909, -0.654, 13.39], [-0.902, -5.606, 13.497], [-3.259, -1.768, 13.732], [-3.209, -6.77, 13.751], [-8.126, -0.751, 13.729], [-8.08, -5.728, 13.758], [-14.593, -8.642, 15.294], [-9.622, -9.077, 15.34], [-8.387, -14.268, 15.836], [-14.303, -12.237, 15.874], [-11.895, -15.968, 15.937], [-7.413, -7.774, 15.409], [-12.222, -9.779, 15.47], [-10.905, -13.533, 15.57], [-16.921, -11.932, 15.777], [-14.659, -15.739, 15.726], [-15.23, -10.14, 17.31], [-9.429, -12.106, 17.317], [-7.139, -16.226, 17.326], [-13.109, -14.119, 17.31], [-10.968, -8.148, 17.313], [-8.071, -9.818, 17.289], [-12.065, -11.618, 17.21], [-9.735, -15.829, 17.401], [-15.833, -13.876, 17.354], [-13.517, -7.64, 17.389], [-8.263, -9.114, 19.725], [-12.156, -11.106, 19.725], [-10.21, -15.092, 19.725], [-16.05, -13.099, 19.725], [-14.103, -7.121, 19.725], [-16.693, -6.802, 19.725], [-10.852, -8.795, 19.725], [-8.905, -12.78, 19.725], [-14.746, -10.788, 19.725], [-12.799, -14.773, 19.725], [-7.289, -11.106, 21.15], [-11.183, -13.099, 21.15], [-9.236, -7.121, 21.15], [-15.077, -15.092, 21.15], [-13.13, -9.114, 21.15], [-15.719, -8.795, 21.15], [-9.879, -10.788, 21.15], [-7.932, -14.773, 21.15], [-13.772, -12.78, 21.15], [-11.826, -6.802, 21.15], [-16.05, -8.117, 23.507], [-10.21, -10.11, 23.507], [-8.263, -14.096, 23.507], [-14.103, -12.103, 23.507], [-12.156, -16.088, 23.507], [-8.905, -7.799, 23.507], [-12.799, -9.791, 23.507], [-10.852, -13.777, 23.507], [-16.693, -11.784, 23.507], [-14.746, -15.77, 23.507], [-15.077, -10.11, 24.932], [-9.236, -12.103, 24.932], [-7.289, -16.088, 24.932], [-13.13, -14.096, 24.932], [-11.183, -8.117, 24.932], [-7.932, -9.791, 24.932], [-11.826, -11.784, 24.932], [-9.879, -15.77, 24.932], [-15.719, -13.777, 24.932], [-13.772, -7.799, 24.932]]}, "notes_on_the_results": {"warnings": ["The first layer's atoms have moved sideways against one another by 0.7 Å in rms, so that layer has turned or rearranged under the rest of the film, and the results are for that structure. In PET-MAD this placing takes 1.84 J/m² to part, against a median of 1.79 for all 16.", "Ga(010) is a costly face of α-Ga (1.32 J/m², against 0.75 for (100) by the same method), so it overstates how strongly gallium can hold."]}, "run_times": ["search of a film's placings with PET-MAD (124 atoms): 143 s on 16 vCPUs (Intel Xeon).", "r²SCAN+rVV10 relaxation of a slab, 5 runs (60 to 124 atoms): 54 to 919 s each on 16 vCPUs (AMD EPYC, Intel Xeon)."]}